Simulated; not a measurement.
{"material": "A free film of polar orthorhombic (Pca2₁) Hf0.5Zr0.5O2 with (001) faces, 6 layers of cations thick, in a 1×2 cell, at its crystal's own lattice, with 2 × (OH⁻ added on the polarisation's positive face and H⁺ added on its negative one) in the cell, doped with 1 × (2 Gd for Hf and 1 O vacancy) in the cell", "series": ["A free film of a compound in the phase polar orthorhombic (Pca2₁) with (001) faces, 6 layers of cations thick, in a 1×2 cell, at its crystal's own lattice, with 2 × (OH⁻ added on the polarisation's positive face and H⁺ added on its negative one) in the cell, doped with 1 × (2 Gd for the host's cation and 1 O vacancy) in the cell. What changes is the compound.", "A free film of Hf0.5Zr0.5O2, 6 layers of cations thick, with 4 in each, at its crystal's own lattice, doped with 1 × (2 Gd for Hf and 1 O vacancy) in the cell. What changes is the phase and its face.", "A free film of polar orthorhombic (Pca2₁) Hf0.5Zr0.5O2 with (001) faces, 6 layers of cations thick, in a 1×2 cell, at its crystal's own lattice, with 2 × (OH⁻ added on the polarisation's positive face and H⁺ added on its negative one) in the cell, doped with 1 × (a dopant's neutral group) in the cell. What changes is the dopant."], "method": "Plane-wave PAW DFT in VASP 6.6.1, with static nuclei and a 600 eV cutoff, on a neutral periodic film of Zr12Hf10Gd2O49H4 with 14 Å of vacuum and a dipole correction. It was cut from the crystal's r²SCAN+rVV10 structure (indexed on a cell of 5.249, 5.038 and 5.061 Å at 90.0°, 90.0° and 90.0°), with a face of 5.038 × 10.498 Å at 90.0°. Hf and Zr fill alternate planes, which cross the film. The 4f shell of Gd is held in the core. Energies are on a 2×1 k-mesh that is shifted off Γ. Levels are on a 2×1 one with Γ, which can miss a band's edge, and so are HSE06's energies, as differences from r²SCAN+rVV10's. One-shot HSE06 is HSE06's energy and levels on r²SCAN+rVV10's orbitals, without self-consistency. There is no vibrational energy, substrate or electrode. The cell has 24 cation sites, 4 in each layer, so the dopants aren't dilute. At each depth the learned potential PET-MAD, with an electrostatic term of ours, searched their sites and surroundings, from the undoped film's r²SCAN+rVV10 structure. The dopants stay in the named layers of cations, or for an anion beside them, and anything that only balances their charge may lie about a layer further. The middle is only 2 layers under a face's, so it isn't the bulk. It is both central layers, which dopants may share, so the sign of the vacuum's step there can depend on which the search took. The faces' water and hydroxyls start as in the undoped film. Their protons may move, and their O may be replaced or taken, but they weren't otherwise searched again. A vacancy is the undoped film's site that ends empty, so one at an adsorbed water's or hydroxyl's place means that this has filled the vacancy in the lattice. A dopant may also take a Zr's place, and that Zr then takes a nearby Hf's in its layer. r²SCAN+rVV10 relaxed the lowest few, with every atom free and steps from PET-MAD, and the other functionals' values are single points on the lowest that keeps the phase, or failing that the lowest. For the solution energy the undoped film takes up 2 cations of bixbyite Gd2O3 and gives off 2 cations of monoclinic HfO2. By our own mark, a doped film keeps its phase if the bonds of the half of its cations that lie furthest from the dopants are, as vectors, within 0.16 Å of the undoped film's on average.", "known_errors": ["r²SCAN+rVV10's segregation energies, against 4 estimated from annealed surfaces (Y in ZrO2 and Al2O3, Ca in MgO and Mg in Al2O3): 143% off on average (our mark is 50%), and 3 are too large in size; 4 of 4 have the right sign. This missed our marks. Their trends across dopants, and the solution energies, are unchecked.", "The crystals' ionisation energies in HSE06, one-shot or self-consistent, against 9 from photoemission on oxides and GaN: 7% off on average (our mark is 10%), and 3 are too large in size; the changes between them are 71% off (mark 50%), and 24 of 27 go the right way. This missed our marks.", "A search with twice the effort, from another seed, found a lower form, by over 0.05 eV a cell, in 3 of 35 of the dopants' depths that keep their phase. The largest gain was 1.05 eV a cell, or 70% of their mean solution energy.", "With hydrogen on the faces, the levels depend on which of several nearly tied arrangements is lowest. In 33 of our first 94 watered films with several forms, those within 0.1 eV of each other differed by over 0.5 eV in the vacuum's step, and by up to 1.9 eV, or 30% of an ionisation energy.", "In PBEsol, Quantum ESPRESSO's energies for each area differ from VASP's by 1.1% on average, in 82 of our bare films.", "On average over the 306 of our bare Hf0.5Zr0.5O2 films that had both, one-shot HSE06 differs from self-consistent HSE06 by 0.2% in the energy for each area, +0.05 eV (+0.6%) in the ionisation energy and +0.13 eV (+2.4%) in the gap.", "A dopant's own empty level may be further off. One-shot gaps are wider than self-consistent ones by 10% in TiO2, 32% in CeO2, and within 5% of them in our other compounds that had both.", "A doped film often has several nearly tied forms, and which is lowest can change the vacuum's step by 1 eV, or as much as its whole size."], "doubts": ["Some of these results are doubtful; see the notes after them."], "thickness_at_the_crystal's_density_nm": 1.52, "the_polarisation's_positive_face": "bottom", "segregation_energy_eV_per_Gd": {"about": "The film's energy with the dopants there, over that with them in its middle.", "in the top layer": {"r²SCAN+rVV10": -0.391, "r²SCAN": -0.33, "PBEsol": -0.301, "LDA": -0.366, "one-shot HSE06": -0.305, "methods_agree_on_the_sign": "yes"}, "in the bottom layer": {"r²SCAN+rVV10": -0.322, "r²SCAN": -0.285, "PBEsol": -0.222, "LDA": -0.228, "one-shot HSE06": -0.219, "methods_agree_on_the_sign": "yes"}}, "about_the_edges": "Against the vacuum beside each face. The film's own edges are its last filled and first empty levels, wherever in the film they lie.", "the_undoped_film's_own_edges_eV": {"r²SCAN+rVV10": {"top": {"ionisation_energy": 5.89, "electron_affinity": 1.69}, "bottom": {"ionisation_energy": 6.86, "electron_affinity": 2.65}, "gap": 4.21}, "one-shot HSE06": {"top": {"ionisation_energy": 6.64, "electron_affinity": 1.31}, "bottom": {"ionisation_energy": 7.61, "electron_affinity": 2.27}, "gap": 5.33}}, "about_the_sites": "Coordinations are Hoppe's effective ones, with their weighted bond lengths, and charges are Bader's. A vacancy's place is the undoped film's O site that is left over when the others are paired with the doped film's anions. Those often move so that two or more sites share the vacancy, and another of them, a few Å away, could then as well have been given.", "with_the_dopants": {"in the top layer": {"search": "PET-MAD relaxed 1378 starts, of which 0 left the phase, and r²SCAN+rVV10 relaxed 5. Of PET-MAD's starts, 19 came from the forms that like dopants or hosts take. The others ended +0.00, +0.11, +0.19 and +0.20 eV from this one.", "r²SCAN+rVV10_change_in_the_bonds_far_from_them_A": 0.01, "that_change_in_each_layer_from_the_top_A": [0.52, 0.32, 0.07, 0.02, 0.01, 0.0], "solution_energy_eV_per_Gd": {"r²SCAN+rVV10": -0.462, "r²SCAN": -0.417, "PBEsol": -0.433, "LDA": -0.524, "one-shot HSE06": -0.434, "methods_agree_on_the_sign": "yes"}, "change_from_the_undoped_film_in_the_top's_vacuum_over_the_bottom's_eV": {"r²SCAN+rVV10": 0.44, "r²SCAN": 0.44, "PBEsol": 0.43, "LDA": 0.45}, "the_film's_own_edges_eV": {"r²SCAN+rVV10": {"top": {"ionisation_energy": 6.21, "electron_affinity": 2.11}, "bottom": {"ionisation_energy": 6.74, "electron_affinity": 2.64}, "gap": 4.1}, "one-shot HSE06": {"top": {"ionisation_energy": 6.99, "electron_affinity": 1.66}, "bottom": {"ionisation_energy": 7.51, "electron_affinity": 2.19}, "gap": 5.32}}, "r²SCAN+rVV10_sites": [{"what": "Gd", "depth_under_the_top_layer_A": -0.1, "coordination": 5.7, "bond_A": 2.285, "bader_charge_e": 2.13}, {"what": "Gd", "depth_under_the_top_layer_A": -0.16, "distances_to_those_before_A": [3.48], "coordination": 4.9, "bond_A": 2.249, "bader_charge_e": 2.1}, {"what": "O vacancy", "depth_under_the_top_layer_A": 1.28, "distances_to_those_before_A": [4.24, 2.24]}]}, "in the middle": {"search": "PET-MAD relaxed 1007 starts, of which 226 left the phase, and r²SCAN+rVV10 relaxed 6. Of PET-MAD's starts, 16 came from the forms that like dopants or hosts take. The others ended +0.05 (out of the phase), +0.16 (out of the phase), +0.18 (out of the phase), +0.26 and +0.42 eV from this one.", "r²SCAN+rVV10_change_in_the_bonds_far_from_them_A": 0.14, "that_change_in_each_layer_from_the_top_A": [0.48, 0.5, 0.36, 0.18, 0.05, 0.04], "solution_energy_eV_per_Gd": {"r²SCAN+rVV10": -0.071, "r²SCAN": -0.087, "PBEsol": -0.132, "LDA": -0.158, "one-shot HSE06": -0.128, "methods_agree_on_the_sign": "yes"}, "change_from_the_undoped_film_in_the_top's_vacuum_over_the_bottom's_eV": {"r²SCAN+rVV10": 1.15, "r²SCAN": 1.16, "PBEsol": 1.1, "LDA": 1.11}, "the_film's_own_edges_eV": {"r²SCAN+rVV10": {"top": {"ionisation_energy": 7.01, "electron_affinity": 2.86}, "bottom": {"ionisation_energy": 6.81, "electron_affinity": 2.66}, "gap": 4.15}, "one-shot HSE06": {"top": {"ionisation_energy": 7.77, "electron_affinity": 2.41}, "bottom": {"ionisation_energy": 7.57, "electron_affinity": 2.21}, "gap": 5.36}}, "r²SCAN+rVV10_sites": [{"what": "Gd", "depth_under_the_top_layer_A": 4.98, "coordination": 5.7, "bond_A": 2.269, "bader_charge_e": 2.1}, {"what": "Gd", "depth_under_the_top_layer_A": 5.14, "distances_to_those_before_A": [3.48], "coordination": 5.9, "bond_A": 2.27, "bader_charge_e": 2.09}, {"what": "O vacancy", "depth_under_the_top_layer_A": 3.43, "distances_to_those_before_A": [1.89, 3.22]}]}, "in the bottom layer": {"search": "PET-MAD relaxed 1420 starts, of which 1 left the phase, and r²SCAN+rVV10 relaxed 5. Of PET-MAD's starts, 18 came from the forms that like dopants or hosts take. The others ended +0.00, +0.01, +0.17 and +0.17 eV from this one.", "r²SCAN+rVV10_change_in_the_bonds_far_from_them_A": 0.01, "that_change_in_each_layer_from_the_top_A": [0.0, 0.01, 0.02, 0.06, 0.22, 0.53], "solution_energy_eV_per_Gd": {"r²SCAN+rVV10": -0.394, "r²SCAN": -0.372, "PBEsol": -0.354, "LDA": -0.386, "one-shot HSE06": -0.347, "methods_agree_on_the_sign": "yes"}, "change_from_the_undoped_film_in_the_top's_vacuum_over_the_bottom's_eV": {"r²SCAN+rVV10": -0.02, "r²SCAN": -0.02, "PBEsol": 0.0, "LDA": 0.02}, "the_film's_own_edges_eV": {"r²SCAN+rVV10": {"top": {"ionisation_energy": 5.52, "electron_affinity": 1.68}, "bottom": {"ionisation_energy": 6.5, "electron_affinity": 2.67}, "gap": 3.83}, "one-shot HSE06": {"top": {"ionisation_energy": 6.28, "electron_affinity": 1.32}, "bottom": {"ionisation_energy": 7.26, "electron_affinity": 2.3}, "gap": 4.96}}, "r²SCAN+rVV10_sites": [{"what": "Gd", "depth_under_the_top_layer_A": 12.57, "coordination": 5.8, "bond_A": 2.297, "bader_charge_e": 2.12}, {"what": "Gd", "depth_under_the_top_layer_A": 12.78, "distances_to_those_before_A": [3.67], "coordination": 6.2, "bond_A": 2.355, "bader_charge_e": 2.16}, {"what": "O vacancy", "depth_under_the_top_layer_A": 12.69, "distances_to_those_before_A": [3.19, 1.89]}]}}, "r²SCAN+rVV10_structure_with_the_dopants_in_the_top_layer": {"cell_A": [[5.038, 0.0, 0.0], [-0.003, 10.498, 0.0], [0.0, 0.0, 30.6]], "fractional_positions": {"H": "0.5669 0.6843 0.7711; 0.4865 0.9572 0.7667; 0.6682 0.4552 0.2417; 0.2807 0.1780 0.2289", "O": "0.4818 0.6269 0.7509; 0.5516 0.8988 0.7448; 0.4796 0.1566 0.7338; 0.1038 0.4204 0.7099; 0.0461 0.9412 0.6767; 0.8916 0.6752 0.6765; 0.9004 0.1841 0.6731; 0.5268 0.8694 0.6557; 0.5110 0.3619 0.6549; 0.4218 0.6105 0.6548; 0.4386 0.1125 0.6507; 0.0713 0.3132 0.5958; 0.9195 0.5574 0.5929; 0.0577 0.8081 0.5924; 0.9120 0.0605 0.5907; 0.5228 0.8788 0.5724; 0.4556 0.6262 0.5716; 0.5376 0.3786 0.5714; 0.4430 0.1262 0.5709; 0.0714 0.4346 0.5114; 0.9063 0.1824 0.5111; 0.9161 0.6810 0.5092; 0.0617 0.9316 0.5089; 0.5337 0.3657 0.4900; 0.4445 0.1126 0.4893; 0.4515 0.6152 0.4890; 0.5326 0.8655 0.4887; 0.0723 0.3094 0.4321; 0.0827 0.8057 0.4281; 0.9109 0.0574 0.4281; 0.9090 0.5569 0.4279; 0.5253 0.3798 0.4082; 0.4420 0.1237 0.4077; 0.4482 0.6268 0.4051; 0.5426 0.8778 0.4043; 0.8783 0.1974 0.3538; 0.0718 0.9339 0.3504; 0.9135 0.6853 0.3489; 0.0607 0.4399 0.3488; 0.4156 0.1232 0.3268; 0.5164 0.3670 0.3264; 0.5322 0.8737 0.3189; 0.4520 0.6169 0.3181; 0.8534 0.0546 0.2836; 0.0402 0.3041 0.2713; 0.1044 0.8194 0.2665; 0.9134 0.5694 0.2637; 0.5157 0.3971 0.2432; 0.4042 0.1175 0.2415", "Gd": "0.7038 0.5045 0.7032; 0.2616 0.7594 0.7011", "Zr": "0.6882 0.0203 0.6939; 0.2518 0.2515 0.6937; 0.7225 0.7260 0.6172; 0.7186 0.2295 0.6117; 0.2554 0.2600 0.5304; 0.2588 0.7644 0.5304; 0.7196 0.2270 0.4483; 0.7322 0.7306 0.4475; 0.2419 0.2631 0.3691; 0.2806 0.7662 0.3643; 0.7887 0.7332 0.2897; 0.6856 0.2313 0.2837", "Hf": "0.2440 0.9751 0.6137; 0.2769 0.4849 0.6103; 0.7153 0.0108 0.5309; 0.7255 0.5136 0.5303; 0.2558 0.4816 0.4498; 0.2568 0.9780 0.4475; 0.7031 0.5097 0.3663; 0.7179 0.0205 0.3635; 0.2168 0.9926 0.2875; 0.2191 0.4664 0.2863"}}, "notes_on_the_results": {"doubts": ["With the host's own atoms put back, the film with the dopants in the bottom layer relaxes in PET-MAD to 0.53 eV over the undoped film, so its values probably include a lasting rearrangement of the host or its protons.", "With the dopants in the middle, the bonds of a face's layer change by 0.48 Å, though the film passes our mark, so the values that count from it include that rearrangement."]}, "run_times": ["a crystal's r²SCAN+rVV10 relaxation in VASP, with steps from PET-MAD, 2 runs (12 atoms): 219 to 473 s each on 16 vCPUs (AMD EPYC).", "a search of the faces with the learned potential PET-MAD, 4 runs (36 to 78 atoms): 232 to 714 s each on 16 vCPUs (AMD EPYC).", "a film's r²SCAN+rVV10 relaxation in VASP, with steps from PET-MAD, 22 runs (77 to 78 atoms): 610 to 2,304 s each on 16 vCPUs (AMD EPYC, Intel Xeon).", "a search of the dopants' sites with the learned potential PET-MAD, 16 runs (77 atoms): 343 to 1,029 s each on 32 vCPUs (AMD EPYC, Intel Xeon).", "a search of the dopants' sites with the learned potential PET-MAD, 11 runs (77 atoms): 31 to 134 s each on 8 vCPUs (AMD EPYC, Intel Xeon).", "a film's single points in VASP, in r²SCAN+rVV10, r²SCAN, PBEsol and the LDA, with Bader's charges by critic2, 4 runs (77 to 78 atoms): 1,458 to 1,858 s each on 16 vCPUs (AMD EPYC, Intel Xeon).", "a film's r²SCAN+rVV10 single point in VASP, as a triplet, 4 runs (77 to 78 atoms): 3,513 to 5,189 s each on 16 vCPUs (AMD EPYC, Intel Xeon).", "a film's one-shot HSE06 single point in VASP, after one in r²SCAN+rVV10, 4 runs (77 to 78 atoms): 635 to 849 s each on 32 vCPUs (AMD EPYC).", "a crystal's single points in VASP, in r²SCAN+rVV10, r²SCAN, PBEsol and the LDA, with Bader's charges by critic2 (24 atoms): 470 s on 8 vCPUs (AMD EPYC).", "a crystal's one-shot HSE06 single point in VASP, after one in r²SCAN+rVV10, 2 runs (24 to 40 atoms): 182 to 790 s each on 16 vCPUs (AMD EPYC).", "a crystal's r²SCAN+rVV10 relaxation in VASP, with steps from PET-MAD (40 atoms): 1,020 s on 32 vCPUs (Intel Xeon).", "a crystal's single points in VASP, in r²SCAN+rVV10, r²SCAN, PBEsol and the LDA, with Bader's charges by critic2 (40 atoms): 700 s on 32 vCPUs (AMD EPYC).", "a crystal's single points in VASP, in r²SCAN+rVV10, r²SCAN, PBEsol and the LDA, with Bader's charges by critic2 (12 atoms): 176 s on 16 vCPUs (AMD EPYC).", "a crystal's one-shot HSE06 single point in VASP, after one in r²SCAN+rVV10 (12 atoms): 135 s on 8 vCPUs (AMD EPYC)."]}